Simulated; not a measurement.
{"formula": "Mg2SnSiP4", "space_group": "I-4", "property": "surface energy and band edges", "of": {"face": "(0 0 1)", "terminations": ["half a plane of P, with MgSi at 1.26 Å beneath it as cut", "half a plane of P, with MgSn at 1.46 Å beneath it as cut"]}, "method": {"name": "r²SCAN on a slab, with HSE06 for the band edges that are marked so", "program": "dft", "known_error": "In our tests on ten faces, ionisation energies were on average 0.4 eV off in HSE06 and 0.8 in r²SCAN, and up to 1.1 and 1.7 too low (MgO), and seven faces' affinities 0.3 and 0.4 eV off on average, and up to 0.9 and 1.2; the surface energy is untested."}, "notes": ["The band edges are the crystal's own, and leave out the face's states in the gap, which either side may hold.", "The cut leaves half of one plane on each side, and a face that ends in a whole plane can have very different values.", "The cut breaks 5.9 Mg–P (2.53 to 2.57 Å), 3.0 Si–P (2.26 Å) and 3.0 Sn–P (2.52 Å) bonds per nm², for the two new faces together.", "The slab's two sides differ, so its energy and stress are their means, and any pair of numbers is in the order of the terminations.", "The slab is bare and stoichiometric. A learned potential (PET-OMat) chose its cut and starting positions, from which r²SCAN relaxed it, with its middle held. A reconstruction may have been missed.", "The values leave out spin–orbit coupling.", "The remaining notes are on the crystal's structure and ground state.", "The gap in r²SCAN is typically 20 to 30% too narrow, by our tests."], "caution": "Some of these results are doubtful; see the notes after them.", "structure": {"cell": {"a": 5.8, "c": 10.888}, "sites": [["Mg", "2a", 0, 0, 0], ["Mg", "2c", 0, 0.5, 0.25], ["Sn", "2b", 0, 0, 0.5], ["Si", "2d", 0, 0.5, 0.75], ["P", "8g", 0.2287, 0.273, 0.8661]], "relaxed_in": "r²SCAN", "starting_structure": "a calculated one from the Open Quantum Materials Database", "slab": {"atoms": 64, "thickness_A": 21.8, "surface_cell": {"a": 5.8, "b": 11.6, "gamma": 90.0}}}, "values": {"mean_surface_energy_J_per_m2": 1.04, "ionisation_energy_eV": [5.97, 5.77], "electron_affinity_eV": [4.0, 3.79], "ionisation_energy_hse06_eV": [6.25, 6.02], "electron_affinity_hse06_eV": [3.91, 3.68], "filled_surface_states_above_valence_top_eV": 0.93, "empty_surface_states_below_conduction_bottom_eV": 0.74, "mean_tensile_surface_stress_averaged_over_directions_N_per_m": 1.2, "outer_atoms_move_out_from_slab_middle_A": [{"P": {"least": -0.01, "greatest": 0.1}}, {"P": 0.02}]}, "ground_state": {"method": "r²SCAN", "program": "dft", "energy_above_hull_meV_per_atom": 4, "magnetic_order": "none"}, "notes_on_the_results": {"notes": ["Relaxing forms new P–P bonds of 2.20 Å.", "It moves Si atoms by up to 1.2 Å, so the values are of a face that has rearranged, and may no longer end as it was cut.", "The slab has a gap of at most 0.4 eV, because its faces have states of their own or charge passes between them. Moments or a larger reconstruction could widen the gap and lower the energy.", "The face's states suggest that broken Si–P bonds are left dangling, and a face that rebonds can have a far lower energy and other band edges.", "Another cut of this face gives 1.11 J/m², as the mean of its two sides."]}, "run_times": {"this_property": ["The learned potential PET-OMat, first guess at the structure, which DFT may not use (8 atoms): 9 s on 4 vCPUs (AMD EPYC).", "The learned potential PET-OMat, screening and relaxations of candidate slabs, 3 runs (at most 128 atoms): from 66 s (1 face) to 6.5 min (14 faces) on 16 vCPUs (AMD EPYC), summing to 8.8 min.", "r²SCAN single point, 23 runs: from 11 s (16 atoms, 105 k-points) to 3.2 min (64 atoms, 50 k-points, cell with vacuum) on 16 vCPUs (AMD EPYC), summing to 17 min.", "r²SCAN single point, 8 runs: from 6 s (8 atoms, 54 k-points) to 38 s (16 atoms, 105 k-points) on 4 vCPUs (AMD EPYC), summing to 2.4 min.", "r²SCAN relaxation in a fixed cell, 8 runs (cell with vacuum): from 21 s (24 atoms, 9 k-points, 7 steps) to 1.7 min (64 atoms, 8 k-points, 12 steps) on 16 vCPUs (AMD EPYC), summing to 6.9 min.", "r²SCAN single point with band energies, 4 runs (cell with vacuum): from 44 s (40 atoms, 9 k-points, bands at 20 k-points) to 2.1 min (64 atoms, 15 k-points, bands at 22 k-points) on 16 vCPUs (AMD EPYC), summing to 6.2 min.", "r²SCAN single point with band energies (8 atoms, 4×4×4 k-mesh, bands at 1 k-point): 7 s on 4 vCPUs (AMD EPYC).", "HSE06 single point with band energies (8 atoms, 4×4×4 k-mesh, bands at 2 k-points): 20 s on 16 vCPUs (AMD EPYC).", "HSE06 single point, 4 runs (cell with vacuum): from 99 s (24 atoms, 4 k-points) to 18 min (48 atoms, 6 k-points) on 16 vCPUs (AMD EPYC), summing to 51 min.", "Together these used 24 vCPU-hours.", "These runs were for 6 cuts of its faces together."]}}